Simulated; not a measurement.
{"property": "capture of carriers at a defect's level", "host": "zinc-blende ZnTe", "formula": "ZnTe", "space_group": "F-43m", "defect": "Sb on a site of Zn", "symbol": "Sb_Zn", "level": "(+2/+1)", "series": ["Capture at the levels of Sb_Zn in zinc-blende ZnTe", "Capture at the (+2/+1) level of Sb_Zn in zinc-blende ZnTe, alone and with a neighbouring defect", "Capture at the (+2/+1) level of defects on a site of Zn in zinc-blende ZnTe", "Capture at the (+2/+1) level of Sb on a cation's site, in several hosts"], "method": "Every value is calculated by DFT, and not measured, in our plane-wave PAW DFT code. Each is under its method's name: the screened hybrid HSE06; DD-r²SCAN, which is r²SCAN with a share of 1/ε∞ = 0.127 of unscreened exact exchange; the middle-range hybrid HISS; or plain r²SCAN, whose gap is too narrow. The cell has 216 sites, on r²SCAN's lattice, with one mean-value k-point and smooth cutoffs centred on 330 eV (HSE06 and HISS) and 540 eV (DD-r²SCAN and r²SCAN). The defect's runs and the band edges take large frozen cores for Te. Each charge's start came from a search of many sites, shapes and spins in r²SCAN and HSE06. HSE06 relaxed those starts. To find two states that a downhill path joins, one charge's structure is then given the other charge and relaxed. Each method relaxed both states at those spins, and followed each along the line through the minima, with closed shells kept unpolarised. Lower electronic states were searched for at both minima's structures, and not at the other points. The points take a looser SCF tolerance than the default, which moved a test's energy by under 0.2 meV. Where the carrier leaves its orbital on the defect, the difference of the two curves is extended as a straight line. Levels have Kumagai and Oba's correction (Phys. Rev. B 89, 195205), and count from that method's own band edges. The ions beyond the cell are added, as a second vibration that a point charge displaces, to the relaxation energies, Huang–Rhys factors, light, barriers and cross-sections. Cross-sections follow Alkauskas, Yan and Van de Walle (Phys. Rev. B 90, 075202), on each method's anharmonic curves. All take HSE06's electron–phonon coupling with the bands within 26 meV of the edge, uncorrected for the cell's charge, and a point charge's Sommerfeld factor at HSE06's harmonic mean mass. That analysis is by our own code. There is no spin–orbit coupling, dispersion term, vibrational entropy or narrowing of the gap by vibrations.", "lab_check": {"result": "This kind missed most of the marks that were set before it was compared with measurements. Only its levels passed. The figures are HSE06's, mostly for Si, Ge and GaN, and no gate oxide or silicon nitride was checked.", "levels": "Passed in HSE06 and DD-r²SCAN, and missed in the other two. 55 of 57 were found, and missed by 0.13 eV on average (10% of the gap), and by up to 0.67. DD-r²SCAN's missed by 0.13, HISS's by 0.18 and r²SCAN's by 0.28. Differences within a host missed by 0.14 eV, which is 90% of their mean size, though those over 0.2 eV had the right sign in 93% of pairs. The only three in oxides (Ga₂O₃ and ZnO) were all about 0.4 eV too shallow (34 to 71% of their depth). HSE06's gaps of GaN and AlN are 8% too narrow, and the other hybrids' 5 to 16% too wide. Oxides' gaps may be further off.", "relaxation_energies": "Missed. 20 were too large by 0.17 eV on average (53% of the measured mean), as an offset and not a factor, and the other hybrids' were larger still. In GaN about 0.07 eV of that comes from how the measured ones are defined. Changes within a host were good to 28%, and those over 0.1 eV had the right sign in 96% of pairs. Ten phonon energies were 37% too low, largely as they leave out the ions beyond the cell.", "light": "Missed. All 16 energies were too low, by 0.45 eV on average (17%; DD-r²SCAN's missed by 12% and HISS's by 11%) and by up to 1.3 in ZnO, though changes over 0.2 eV within a host all had the right sign. Ten widths in GaN were within 11% on average, but their order was unreliable.", "cross_sections": "Missed badly. 30 of 44 got a value. The 16 that release under three times their relaxation energy were off by a median factor of 10, and by up to 10⁵. The other 14 were off by a median factor of about 6,000, and by up to 10¹⁰ or more, nearly all too low, as were all 7 at attractive centres.", "barriers": "Missed. The cross-sections' own had a value for only 11, which missed by 0.02 eV on average, or as much as their size. Of the 16 classical barriers on the curves, 8 were under 0.1 eV, and the rest were 0.12 to 2.3 eV. So a high barrier or a small cross-section here doesn't show that the real capture is slow."}, "known_error": "A random sample, of 69 levels of 25 defects, was repeated in HSE06 in a cell about twice as large, at one k-point. In gaps over 2 eV the levels moved by 0.3% of the gap on average, the relaxation energies by 1.5% of their mean and the barriers by 5% of theirs. In narrower gaps those were 1.3%, 7% and 27%, the last mostly in a few cases. Cross-sections typically moved under twofold, but at worst by over 10⁵ (in Ge). By the later, fuller set of those repeats, about one in nine distances between the minima, and one in seven Huang–Rhys factors, moved by 10% or more. Searching 26 crossings in all coordinates changed their barriers by about 20% of their mean, and lowered 5 by over 0.1 eV. In a small cell, VASP's HSE06 repeated 172 sums of the two relaxation energies to 0.3% of their mean in the wider gaps, and to 0.5% in the narrower. In one more it ended in another electronic state, and was 55% higher. A barrier that rests on an extended curve is rough. Searching 47 defects again, with three times the random moves, found a state that was over 0.1 eV lower at 5 of their 154 stable charges (3%), all in oxides.", "definitions": "Q is the mass-weighted distance along the straight line from the higher charge's minimum (x = 0) to the lower's (x = 1). A charge's relaxation energy is its energy at the other's structure above its own minimum. Its phonon energy is from the cell's curvature along Q about that minimum, and its Huang–Rhys factor counts the phonons in its relaxation. A barrier on the curves is the least classical energy at which the two states meet, with the carrier at its band's edge. Tunnelling or a crossing off the line can make a real activation energy far lower, and a repulsive centre's field adds to it. Marcus's is (released − λ)²/4λ, for the mean relaxation energy λ, where the two are within twofold. A capture is inverted if it releases more than the final charge's relaxation energy. Light's energies are vertical ones, between the level and that band's edge. They're given where they lie in the gap and both charges keep the carrier on the defect, and don't show that it glows. A width is at half height, for a Gaussian. It takes one vibration along the line for all those in the cell, and so is narrower than they would give wherever soft and stiff ones both take part. A cross-section is for direct capture by many phonons alone, into one final structure, and is the coefficient over √(3kT/m), with the density-of-states mass. It leaves out capture through excited or hydrogen-like states, other vibrations, Auger capture and light, so a real one can be far larger. The carrier is taken to be in its band, though many oxides trap holes by themselves. A host's atom between the sites, with an empty site beside it, has sometimes just swung aside by about 1 Å, with its bonds whole. A small v is a vacancy.", "notes_with_values_in_HSE06_unless_they_name_another_method": ["Some of these results are doubtful; see the notes after them."], "band_gap_eV": {"HSE06": 2.24, "DD-r²SCAN": 2.49, "HISS": 2.63, "r²SCAN": 1.8}, "level_above_valence_band_eV": {"HSE06": 0.11, "DD-r²SCAN": 0.19, "HISS": 0.28, "r²SCAN": -0.14}, "distance_between_the_minima_u½Å": {"HSE06": 2.38, "DD-r²SCAN": 2.4, "HISS": 2.46, "r²SCAN": 2.23}, "longest_move_of_an_atom_Å": {"HSE06": 0.08, "DD-r²SCAN": 0.08, "HISS": 0.09, "r²SCAN": 0.08}, "part_of_each_relaxation_energy_from_ions_beyond_the_cell_eV": 0.04, "states": [{"charge": 2, "net_spin_μB": 1, "structure_in_HSE06": "One Sb lies on a 4-fold site of Zn, with 4 Te at 2.87 Å.", "relaxation_energy_eV": {"HSE06": 0.17, "DD-r²SCAN": 0.17, "HISS": 0.19, "r²SCAN": 0.15}, "phonon_energy_meV": {"HSE06": 14, "DD-r²SCAN": 14, "HISS": 15, "r²SCAN": 14}, "Huang_Rhys_factor": {"HSE06": 11.0, "DD-r²SCAN": 11.0, "HISS": 12.0, "r²SCAN": 9.4}}, {"charge": 1, "net_spin_μB": 0, "structure_in_HSE06": "One Sb lies on a 4-fold site of Zn, with 4 Te at 2.93 to 2.94 Å.", "relaxation_energy_eV": {"HSE06": 0.2, "DD-r²SCAN": 0.2, "HISS": 0.22, "r²SCAN": 0.17}, "phonon_energy_meV": {"HSE06": 15, "DD-r²SCAN": 15, "HISS": 16, "r²SCAN": 15}, "Huang_Rhys_factor": {"HSE06": 12.0, "DD-r²SCAN": 12.0, "HISS": 13.0, "r²SCAN": 10.0}}], "electron_capture": {"reaction": "Sb_Zn(+2) + e⁻ → Sb_Zn(+1)", "centre": "attractive", "energy_released_eV": {"HSE06": 2.13, "DD-r²SCAN": 2.3, "HISS": 2.35, "r²SCAN": 1.94}, "barrier_on_the_curves_eV": {"HSE06": "over 2.5", "DD-r²SCAN": "over 2.5", "HISS": "over 2.5", "r²SCAN": "over 2.5"}, "Marcus's_barrier_eV": {"HSE06": "over 2.5", "DD-r²SCAN": "over 2.5", "HISS": "over 2.5", "r²SCAN": "over 2.5"}, "emitted_light_eV": {"HSE06": 1.94, "DD-r²SCAN": 2.1, "HISS": 2.13, "r²SCAN": 1.77}, "its_width_at_0_K_eV": {"HSE06": 0.14, "DD-r²SCAN": 0.14, "HISS": 0.15, "r²SCAN": 0.13}, "absorbed_light_that_frees_the_carrier_eV": {"DD-r²SCAN": 2.47, "HISS": 2.55}, "doubts_on_the_cross_section": "In HSE06 the capture releases over three times its relaxation energy, where one vibration gives far too little, and other routes usually take over. An attractive centre often captures much faster through its hydrogen-like states.", "direct_multiphonon_cross_section_at_300_K_cm²": {"HSE06": "under 1e-24", "DD-r²SCAN": "under 1e-24", "HISS": "under 1e-24", "r²SCAN": "under 1e-24"}, "in_HSE06": {"coupling_eV_per_u½Å": 0.009, "coupling_taken_at": "Sb_Zn(+1)", "Sommerfeld_factor_at_300_K": 11.0}}, "hole_capture": {"reaction": "Sb_Zn(+1) + h⁺ → Sb_Zn(+2)", "centre": "repulsive", "energy_released_eV": {"HSE06": 0.11, "DD-r²SCAN": 0.19, "HISS": 0.28, "r²SCAN": -0.14}, "barrier_on_the_curves_eV": {"HSE06": 0.01, "DD-r²SCAN": 0.0, "HISS": 0.01}, "Marcus's_barrier_eV": {"HSE06": 0.01, "DD-r²SCAN": 0.0, "HISS": 0.01, "r²SCAN": 0.14}, "emitted_light_eV": {"HISS": 0.09}, "absorbed_light_that_frees_the_carrier_eV": {"HSE06": 0.31, "DD-r²SCAN": 0.39, "HISS": 0.5}, "doubts_on_the_cross_section": "The coupling along the line is very weak, as it is where symmetry forbids it, so other vibrations, or a band just past the edge, may carry the capture.", "direct_multiphonon_cross_section_at_300_K_cm²": {"HSE06": 1.2e-19, "DD-r²SCAN": 2.4e-19, "HISS": 2.2e-19}, "its_range_among_the_hybrids_in_decades": 0.3, "in_HSE06": {"coupling_eV_per_u½Å": 0.0003, "coupling_taken_at": "Sb_Zn(+2)", "Sommerfeld_factor_at_300_K": 0.032, "coefficient_at_300_K_cm³_per_s": 1.7e-12, "cross_section_cm²": {"150 K": 5.5e-20, "450 K": 1.6e-19}, "its_activation_energy_near_300_K_eV": 0.02}}, "agreement_between_methods": {"the_level_lies": {"in the gap's lower half": "HSE06, DD-r²SCAN and HISS", "outside the gap": "r²SCAN"}, "the_lower_barrier_on_the_curves_is": {"the hole's": "HSE06, DD-r²SCAN, HISS and r²SCAN"}, "the_electron's_capture_is": {"inverted": "HSE06, DD-r²SCAN, HISS and r²SCAN"}, "the_hole's_capture_is": {"not inverted": "HSE06 and r²SCAN", "inverted": "DD-r²SCAN and HISS"}, "range_of_λ_among_the_hybrids_as_percent_of_its_mean": 12}, "atoms_in_HSE06": {"orbital_that_takes_the_carrier": "By Löwdin's projections at x = 0.5 and one k-point, which can make like atoms differ, it has 17% on Te2 (mostly p), 17% on Te4 (mostly p), 17% on Te3 (mostly p), 16% on Te1 (mostly p) and 15% on Sb1 (mostly s), and 5% on the half of the atoms that is furthest from the defect.", "bonds_and_near_distances_that_change_most_Å_from_+2_to_+1": ["Te3–Sb1 2.868 → 2.942", "Te2–Sb1 2.868 → 2.941", "Te4–Sb1 2.868 → 2.942", "Te1–Sb1 2.867 → 2.928", "Te4–Zn2 2.724 → 2.671", "Te4–Zn1 2.724 → 2.671"], "columns": "atom | place at x = 0, in Å from the defect's middle | move to x = 1, in Å | moments at x = 0 and 1, in μB | Bader charges likewise", "nearest_atoms": ["Sb1 | 0.00 0.00 0.00 | 0.01 -0.01 0.01 | 0.06 0.00 | 0.62 0.69", "Te1 | -1.66 1.66 -1.66 | -0.02 0.02 -0.02 | 0.18 0.00 | -0.47 -0.57", "Te2 | -1.65 -1.66 1.66 | -0.06 -0.04 0.04 | 0.18 0.00 | -0.47 -0.58", "Te3 | 1.66 1.65 1.66 | 0.04 0.06 0.04 | 0.18 0.00 | -0.47 -0.58", "Te4 | 1.66 -1.66 -1.65 | 0.04 -0.04 -0.06 | 0.18 0.00 | -0.47 -0.58", "Zn1 | 3.14 0.07 -3.14 | -0.01 -0.03 0.00 | 0.00 0.00 | 0.64 0.64", "Zn2 | -0.07 -3.14 -3.14 | 0.03 0.01 0.00 | 0.00 0.00 | 0.64 0.64"]}, "curves_in_HSE06": {"columns": "x | Q in u½Å | the cell's energy in eV above its own minimum, of Sb_Zn(+2) | of Sb_Zn(+1). Brackets mark a point that the curve leaves out, as one charge's electrons are changing their state there or before it, and a dash one that wasn't obtained.", "points": ["-4.11 | -9.80 | 2.617 | 4.342", "-3.07 | -7.31 | 1.413 | 2.721", "-2.04 | -4.87 | 0.610 | 1.505", "-1.00 | -2.39 | 0.144 | 0.645", "0.00 | 0.00 | 0.000 | 0.159", "0.25 | 0.60 | 0.009 | 0.089", "0.50 | 1.19 | 0.034 | 0.040", "0.75 | 1.79 | 0.077 | 0.010", "1.00 | 2.38 | 0.137 | 0.000", "1.94 | 4.62 | 0.509 | 0.139", "2.95 | 7.04 | (1.053) | 0.598", "3.99 | 9.52 | – | 1.399", "5.09 | 12.13 | – | 2.600"]}, "host_crystal": {"primitive_cell_Å": ["3.0570 -3.0570 0.0000", "-3.0570 0.0000 -3.0570", "3.0570 3.0570 0.0000"], "supercell_matrix": [[-3, -6, -3], [-3, 0, 3], [-3, 0, -3]], "nearest_image_Å": 18.3, "means_over_directions_in_r²SCAN": {"optical_permittivity": 7.84, "static_permittivity": 10.5, "mean_longitudinal_optical_phonon_meV": 25}, "masses_of_one_band_and_valley_in_HSE06": {"electron": {"density_of_states": 0.12, "harmonic_mean": 0.12}, "hole": {"density_of_states": 0.73, "harmonic_mean": 0.23}}}, "notes_on_the_results": {"notes_with_values_in_HSE06_unless_they_name_another_method": ["In r²SCAN the level lies outside the gap, so one of the two charges would give up its carrier to a band."]}, "run_times": ["HSE06 relaxation and search for lower electronic states in our DFT code, 3 runs (216 atoms): 33 to 42 s each on one H100.", "HSE06 in our DFT code: both charges' relaxations, the points of both curves, and the searches for lower electronic states (216 atoms): 298 s on one H100.", "HSE06 relaxation of the perfect supercell, and band edges in the primitive cell, in our DFT code (216 atoms): 14 s on one H100.", "HSE06 electron–phonon couplings with the band edges in our DFT code (216 atoms): 252 s on one H100.", "DD-r²SCAN in our DFT code: both charges' relaxations, the points of both curves, and the searches for lower electronic states (216 atoms): 721 s on one H100.", "DD-r²SCAN relaxation of the perfect supercell, and band edges in the primitive cell, in our DFT code (216 atoms): 34 s on one H100.", "HISS in our DFT code: both charges' relaxations, the points of both curves, and the searches for lower electronic states (216 atoms): 355 s on one H100.", "HISS relaxation of the perfect supercell, and band edges in the primitive cell, in our DFT code (216 atoms): 26 s on one H100.", "r²SCAN in our DFT code: both charges' relaxations, the points of both curves, and the searches for lower electronic states (216 atoms): 3,975 s on 32 vCPUs (AMD EPYC 9755).", "r²SCAN relaxation of the perfect supercell, and band edges in the primitive cell, in our DFT code (216 atoms): 102 s on 32 vCPUs (AMD EPYC 9755)."]}